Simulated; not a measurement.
{"step": "MoH2Cp2* → MoH2(cyclo[CCHCHCHCH])(Cp)* + H*", "covered_by": "CO*, 11 in the cell, or 6.6 a nm²", "abbreviations": {"Cp": "cyclopentadienyl, C5H5"}, "face": "Mo(321)", "about": "Part of a network of reactions for the thermal atomic layer deposition of Mo on itself. The slab was cut from the crystal at rev-vdW-DF2's lattice (a = 3.149 Å), and is 8.2 Å thick, with its lowest 45% of atoms held. It has narrow (110) terraces, between close-packed steps. In rev-vdW-DF2's tests of this slab with Cl, CO and an adatom, a finer k-mesh than the energies' moved an energy of adsorption by up to 0.02 eV (0.9%), a wider cell (where the site was the same) by 0.010 eV (0.5%), and more held layers by 0.007 eV (0.4%), where the percentages are of those energies' mean size.", "method": "Plane-wave PAW DFT in our DFT code. rev-vdW-DF2 made the structures and vibrations, from starts that learned potentials proposed, and r²SCAN+rVV10, optB88-vdW and RPBE are single points on those structures. optB88-vdW is close kin to rev-vdW-DF2, so their agreement shows little. RPBE has no dispersion, so it binds large fragments too weakly, to the slab and to each other. A star marks what is adsorbed. Energies are electronic, with no zero-point energy unless they say so. PET-MAD ran with D3 dispersion. The slab is Mo99, with its lowest 45 atoms held, in a cell of 1.67 nm² by 25 Å, with a dipole correction. Its k-mesh is 2×2 shifted for structures and 2×2 shifted for energies, which are extrapolated from a Gaussian smearing of 0.2 eV. Each energy had a search for lower electronic states. rev-vdW-DF2's also tested for a magnet, and the other methods have spin only where it found one. In a bond or a structure the slab's atoms are marked (s) and the layer's (l), and z is from the slab's highest atom under the layer alone. Atoms count as bonded within 1.22 times the sum of their covalent radii plus 0.1 Å, and hollows of different stacking aren't told apart. Wavenumbers are with the slab held still, so by the reduced mass the stretch of a bond to one of its atoms is too low, by up to about half where that atom is much the lighter. The layer is held still too, so the stretch of a heavy atom's bond to one of its light atoms can be several times too low. The layer's copies are spectators, and whatever the equation names is added to them. Every structure has that same count, which stay whole on the slab but are arranged anew, and its energy is taken against the layer alone, as its own search arranged it, which needn't be the lowest way. What is added can squeeze the spectators into the rest of a small cell, which can cost more than on a wide face at this coverage. Only a metal atom that is added, bare or in a complex, may bond to spectators, and not if one of its ligands is their like. Any other bond to one counts as another species, and so as another step. Whether such a layer would form, or last at a process's temperature, isn't tested here. Each reactant and product is at its lowest found, in a cell of its own with the whole layer. But MoH2Cp2* was sought by landing the free molecule, so a lower form may lie behind a barrier. A path may pass through such a form, and the values still count from the given one.", "the_layer_alone_in_rev-vdW-DF2": {"copies_by_their_bonds": {"C to 4 Mo; O to 1 Mo": 5, "C to 3 Mo; O to 2 Mo": 4, "C to 2 Mo; O to 1 Mo": 1, "C to 3 Mo; O to 1 Mo": 1}}, "search": "The learned potential PET-MAD began 18 scans and 40 guesses with the bonds half made, tried tops in 112 further arrangements of the spectators, and refined the lowest. DFT tried 2 of its lowest paths, and a lower one may exist. Moves between sites, of the spectators too, are taken to be faster than the step.", "known_errors": ["Against 15 barriers of small molecules on Ru, Rh, Ir and NiAl, derived from measurements (three are those of functionals that match molecular beams, one of them RPBE), the mean absolute error was 0.41 eV (46% of the mean size) in rev-vdW-DF2, 0.50 (55%) in r²SCAN+rVV10, 0.35 (39%) in optB88-vdW and 0.16 (18%) in RPBE. On average rev-vdW-DF2 put the 7 from the gas 0.56 eV (77%) too low, the 5 splittings on the surface 0.29 eV (31%) too low and the 3 recombinations 0.28 eV (22%) too high. In rev-vdW-DF2, 29 differences between them of over 0.2 eV (0.87 on average) were 58% off, and 86% had the right sign. So rev-vdW-DF2 missed our pass mark (0.2 eV and 25%, with differences under 50% off and 85% right in sign). RPBE met it. Trends between faces are barely tested. No measured case had a halogen, a precursor or a large ligand, or was on Mo or a silicide.", "In all 26 whole reactions that were checked against tabulated enthalpies (of metal halides, carbonyls and RuO₄), all four methods put the way from the gaseous precursor to the film too far uphill, by a mean 1.6 to 1.9 eV a molecule (47% to 57% of the mean size). Their spread doesn't show this error, and how it's shared among the steps is unknown.", "That check is of clean faces. Among spectators only two values were checked, water's binding among O on Ru and CO's barrier to burning among O on Rh (with 0.44 of a layer, against the measured 0.5), and the mean absolute error was 0.18 eV (20% of the mean size) in rev-vdW-DF2, 0.33 (37%) in r²SCAN+rVV10, 0.18 (21%) in optB88-vdW and 0.27 (30%) in RPBE. These are too few for a pass.", "A lower arrangement may exist. A fragment that is no step's reactant has seldom had such a start.", "Of 161 random states and tops on covered faces, a search twice as long from another seed found one lower by over 0.1 eV for 29 (18%), by 1.12 eV at most, and only a higher one for 25. It found one for 1 of the 2 that had none.", "In 14 random cases with no spin in the narrower cells, VASP's r²SCAN+rVV10 gave the saddles' heights over their two ends within 0.008 eV of this program's on average (1.0% of their mean size), and 0.04 eV at worst."], "outcome": "The top is a saddle that was converged on DFT's forces, with a negative curvature along its mode. DFT relaxations from its two sides gave the structures before and after it. Those could stop at 0.05 eV/Å, so either may be a shelf and no true minimum. It's the highest point of a path of several stages, not all of which DFT followed.", "top_above_the_reactants_eV": {"covered": {"rev-vdW-DF2": 0.46, "r²SCAN+rVV10": 0.44, "optB88-vdW": 0.72, "RPBE": 1.18, "range": "0.74 eV, 106% of their mean size (0.28 eV without RPBE)"}, "clean": {"rev-vdW-DF2": 0.39, "r²SCAN+rVV10": 0.44, "optB88-vdW": 0.57, "RPBE": 0.81}}, "top_above_the_free_molecule_eV": {"covered": {"rev-vdW-DF2": -3.09, "r²SCAN+rVV10": -3.25, "optB88-vdW": -2.78, "RPBE": 0.15, "range": "3.40 eV, 147% of their mean size (0.47 eV without RPBE)", "signs": "differ, but only by RPBE's"}, "clean": {"rev-vdW-DF2": -4.17, "r²SCAN+rVV10": -4.63, "optB88-vdW": -3.74, "RPBE": -1.39}}, "entrance": "PET-MAD pressed the molecule through the layer onto the slab and lifted it off in several ways, and DFT relaxed only the highest point of the lowest one or two, with the height of its centre held and springs that keep its bonds from stretching far, which can raise it. A point whose layer then moved by over 0.8 Å is passed over, so the easiest way in may be lower. It lay 3.8 Å from the slab, and at -0.59 eV against the free molecule in rev-vdW-DF2. So no clear barrier over the gas was seen, but the potential may hide one further in.", "rates": {"about": "By transition-state theory, at kT/h over the highest in free energy of the top and the two sides, with no tunnelling, diffusion or count of equivalent paths. Where two fragments meet, a constant is per site, and is to be multiplied by both coverages. The adsorbate's atoms vibrate harmonically on a rigid slab, with imaginary modes and those under 50 cm⁻¹ raised to that, which understates the entropy of what is loosely bound. They leave out the layer's own vibrations and the entropy of its arrangements. The products apart have no energy here, so no rise to them is counted.", "°C": [200, 300, 400], "forward": {"rev-vdW-DF2_zero_point_change_to_the_top_eV": -0.07, "rev-vdW-DF2_prefactor_over_the_top_at_300_°C_per_s": "7.3e+12", "log10_rate_constant_per_s": {"rev-vdW-DF2": [8.7, 9.4, 10.0], "r²SCAN+rVV10": [8.8, 9.6, 10.1], "optB88-vdW": [5.9, 7.2, 8.0], "RPBE": [0.9, 3.1, 4.6], "range": [7.9, 6.5, 5.5], "range_without_RPBE": [2.9, 2.4, 2.1]}}, "from_the_gas": {"about": "Of an ideal gas that is trapped at every collision, and then either leaves or takes this step, on 15 sites a nm². It assumes a free way to where the path begins, which may be a ready hole in the layer, so the real chance may be orders of magnitude lower.", "collisions_per_site_and_s_at_10_Pa": [5300.0, 4900.0, 4500.0], "log10_chance_per_collision_if_the_way_in_is_free": {"rev-vdW-DF2": [0.0, 0.0, 0.0], "r²SCAN+rVV10": [0.0, 0.0, 0.0], "optB88-vdW": [0.0, 0.0, 0.0], "RPBE": [-5.7, -5.7, -5.6], "range": [5.7, 5.7, 5.6], "range_without_RPBE": [0.0, 0.0, 0.0]}}}, "in_rev-vdW-DF2": {"apart": {"MoH2Cp2*": "Mo to 6 Mo; C to 1 Mo (×4); C to 3 Mo; C to 2 Mo; H to 1 Mo; H to 2 Mo (×2)"}, "along_the_path": {"before": {"eV_against_the_top_on_the_structures_mesh": -0.3, "parting_C6–H7_Å": 1.14, "bonded": "Mo to 6 Mo; C to 1 Mo (×4); C to 3 Mo; C to 2 Mo; H to 2 Mo (×2)"}, "top": {"eV_against_the_top_on_the_structures_mesh": 0.0, "parting_C6–H7_Å": 1.57, "bonded": "Mo to 6 Mo; C to 1 Mo (×5); C to 3 Mo; H to 2 Mo (×2)"}, "after": {"eV_against_the_top_on_the_structures_mesh": -0.2, "parting_C6–H7_Å": 2.17, "bonded": "Mo to 6 Mo; C to 1 Mo (×5); C to 3 Mo; H to 2 Mo; H to 3 Mo"}}, "at_the_top": {"bonds_to_the_slab_Å": {"Mo1–Mo(s)": [2.79, 2.95, 3.0, 3.21, 3.24, 3.38], "C2–Mo(s)": [2.2], "C4–Mo(s)": [2.53, 2.54, 2.54], "C6–Mo(s)": [2.15], "C8–Mo(s)": [2.43], "C10–Mo(s)": [2.65], "C20–Mo(s)": [2.58], "H22–Mo(s)": [1.97, 2.06], "H23–Mo(s)": [1.93, 1.94]}, "own_bonds_Å": {"C2–C4": 1.46, "Mo1–C6": 2.2, "C4–C6": 1.51, "Mo1–H7": 1.71, "C6–C8": 1.47, "C2–C10": 1.44, "C8–C10": 1.41, "Mo1–C12": 2.37, "Mo1–C14": 2.33, "C12–C14": 1.41, "Mo1–C16": 2.32, "C14–C16": 1.44, "Mo1–C18": 2.35, "C16–C18": 1.42, "Mo1–C20": 2.36, "C12–C20": 1.44, "C18–C20": 1.44, "Mo1–H22": 1.88, "Mo1–H23": 2.05}, "bader_charge_e": -0.95, "bader_charges_e": {"Mo1": 0.95, "C2": -0.19, "C4": -0.3, "C6": -0.43, "C8": -0.18, "C10": -0.1, "C12": -0.1, "C14": -0.11, "C16": -0.1, "C18": -0.13, "C20": -0.23}, "work_function_eV": {"the_layer_alone": 5.54, "with_it": 4.73}, "wavenumbers_cm-1": "747i 75 89 102 118 142 164 171 221 245 269 305 329 333 359 376 429 572 577 595 609 713 734 764 773 778 789 808 810 827 837 848 871 890 906 927 953 965 966 1000 1030 1031 1032 1045 1049 1068 1098 1106 1174 1181 1207 1217 1269 1328 1338 1351 1381 1384 1410 1876 2855 2909 3080 3116 3138 3139 3150 3165 3178", "to_the_nearest_spectators_Å": ["H9–O(l) 2.18", "H3–O(l) 2.27", "H21–O(l) 2.28"], "structure_Å": "Mo1 0.00 0.00 1.03; C2 0.43 4.43 1.90; H3 1.03 5.15 2.45; C4 0.95 3.27 1.17; H5 2.02 3.00 1.27; C6 -0.09 2.19 1.22; H7 0.95 1.18 1.80; C8 -1.27 2.84 1.80; H9 -2.19 2.32 2.07; C10 -0.95 4.15 2.19; H11 -1.61 4.83 2.73; C12 -1.62 -1.00 2.44; H13 -2.68 -1.05 2.21; C14 -0.95 0.01 3.16; H15 -1.42 0.91 3.57; C16 0.43 -0.35 3.28; H17 1.19 0.20 3.84; C18 0.62 -1.60 2.63; H19 1.53 -2.20 2.65; C20 -0.65 -2.00 2.09; H21 -0.93 -3.04 1.83; H22 1.73 0.32 0.38; H23 -1.48 -0.62 -0.24; Mo(s) 1.97 0.64 -1.64; Mo(s) -0.37 -0.73 -1.81; Mo(s) -0.07 2.28 -0.93; Mo(s) -2.35 0.94 -0.99; Mo(s) -0.18 -2.94 -0.27; Mo(s) 1.99 -1.56 -0.14; Mo(s) 0.07 5.28 -0.09; Mo(s) 2.22 3.68 -0.99; Mo(s) -2.23 3.98 -0.12; O(l) -4.07 1.28 1.67; O(l) 3.17 5.62 1.86; O(l) -1.88 -5.11 1.94"}}, "doubts": ["Some of these results are doubtful; see the notes after them."], "notes_on_the_results": {"doubts": ["MoH2Cp2* has a ring that lies on the surface, and holds its Mo by only one carbon, so it's well on the way to splitting.", "MoH2Cp2* on the clean face has a ring that lies on the slab, and holds its Mo by only one carbon, so it's well on the way to splitting.", "On PET-MAD 18 of 112 starts of MoH2Cp2* on the clean face broke up, so it may split as it lands. Its state is only the lowest that stayed whole.", "Past the top the piece that leaves is bonded to the complex's own metal atom, and not yet to the slab. DFT didn't follow the rest of the way, so the barrier may be too low."]}, "run_times": ["a search for a fragment's layers with the learned potential PET-MAD (161 atoms): 7,889 s on 16 vCPUs (Intel Xeon).", "anneals by molecular dynamics, and relaxations with a learned potential, and not DFT (121 atoms): 131 s on one shared H100.", "relaxations with a learned potential, and not DFT (121 atoms): 2 s on one shared H100.", "rev-vdW-DF2 relaxation of a slab in our DFT code, 4 runs (121 atoms): 196 to 628 s each on 16 vCPUs (AMD EPYC, Intel Xeon).", "rev-vdW-DF2 single point on a slab in our DFT code, with a search for lower electronic states, 3 runs (121 to 144 atoms): 66 to 686 s each on 16 vCPUs (AMD EPYC, Intel Xeon).", "a search for a fragment's poses with the learned potential PET-MAD (122 atoms): 1,407 s on 16 vCPUs (AMD EPYC).", "a search for a step's saddles with the learned potential PET-MAD, 2 runs (122 to 144 atoms): 1,112 to 3,504 s each on 16 vCPUs (AMD EPYC).", "a search for a fragment's poses among spectators with the learned potential PET-MAD (144 atoms): 1,482 s on 16 vCPUs (AMD EPYC).", "rev-vdW-DF2 search for a saddle and its ends in our DFT code, with the learned potential PET-MAD choosing the steps (144 atoms): 3,454 s on 16 vCPUs (Intel Xeon).", "r²SCAN+rVV10 single point on a slab in our DFT code, with a search for lower electronic states, 2 runs (121 to 144 atoms): 270 to 393 s each on 16 vCPUs (AMD EPYC, Intel Xeon).", "optB88-vdW single point on a slab in our DFT code, with a search for lower electronic states, 2 runs (121 to 144 atoms): 76 to 156 s each on 16 vCPUs (AMD EPYC, Intel Xeon).", "RPBE single point on a slab in our DFT code, with a search for lower electronic states, 2 runs (121 to 144 atoms): 57 to 79 s each on 16 vCPUs (AMD EPYC, Intel Xeon).", "rev-vdW-DF2 force constants of an adsorbate by finite differences in our DFT code, 4 runs (144 atoms): 1,019 to 2,747 s each on 16 vCPUs (AMD EPYC, Intel Xeon)."]}